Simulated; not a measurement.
{"material": "amorphous Y₂₉Hf₂₈Al₂₅La₁₈ oxide", "nominal_atomic_percent": {"Al": 9.47, "Hf": 10.61, "La": 6.82, "O": 62.12, "Y": 10.98}, "how_its_cells_were_made": "The learned potential PET-MAD-S 1.6 cooled 6 melts of about 102 atoms (starting temperature 4200 to 4400 K) at 92 to 98 K/ps, with its pressure corrected to DFT's, to 45% of their starting temperature, and then to 300 K in a few ps. VASP, in r²SCAN+rVV10 without spin, then relaxed each glass's atoms and volume at 0 K. Springs kept the hot anions from pairing. So fast a quench leaves more disorder than a real glass has, and the composition may really crystallise or unmix.", "cells": 6, "density": {"method": "The volume that VASP's r²SCAN+rVV10 gave after the learned potential's quench.", "known_error": "It was 4% from the measured density (root mean square) in 45 oxide glasses and dense films.", "g_per_cm3": 6.21}, "thermal_conductivity": {"method": "Calculated by the harmonic theory of Allen and Feldman, in r²SCAN+rVV10 without spin, by our plane-wave PAW DFT code. That relaxed each cell's atoms again at its volume, to 0.003 eV/Å, and found its force constants by perturbation theory, at 500 eV and Γ. They were interpolated to 4×4×4 wavevectors, with the long-ranged forces of the Born charges. A mode's diffusivity sums its couplings to the others by the heat flux, and we gave that sum's delta function a Gaussian's standard deviation of 1 to 1.1 meV, which is four spacings of the lower half of the modes. The modes have Bose–Einstein statistics, and the structure is frozen at every temperature. Anharmonicity, the long free paths of sound waves, any electrons' heat and a film's interfaces are left out.", "known_error": "It usually reads low, and it failed its check on films. For about 55 bulk oxide glasses at room temperature, it gave a median 0.8 of the measured value, and 0.65 to 1.1 for eight in ten. About a quarter of those were measured as diffusivities, which we multiplied by our own heat capacities. For 19 oxide and nitride films the median was 0.8 too, but that range was 0.5 to 1.6, and it predicted the changes between one laboratory's films no better than assuming none. In–Zn and In–Ga–Zn oxides read 0.45 to 0.75, and no oxide of Hf or Zr could be checked. Other temperatures are nearly unchecked, and the cold values can be much lower still, as Si₃N₄'s was at 100 K.", "numerical_tests": "In tests on three to fourteen oxide cells each, other k-points, a higher cutoff or HSE06 moved the value at 300 K by under 2%. Twice the atoms moved Al₂O₃'s by 2%, and SiO₂'s by −1 ± 8%. VASP's force constants, with our own sum, agreed within 3% in two cells.", "cautions": ["Some of these results are doubtful; see the notes after them."], "at_300_k_w_per_m_k": 0.792, "its_standard_error_over_the_cells": 0.005, "by_cell_at_300_k_w_per_m_k": {"1": 0.818, "2": 0.785, "3": 0.785, "4": 0.787, "5": 0.788, "6": 0.79}, "thermal_diffusivity_at_300_k_mm2_per_s": 0.341, "by_temperature_w_per_m_k": {"100 K": 0.401, "150 K": 0.552, "200 K": 0.661, "250 K": 0.738, "300 K": 0.792, "400 K": 0.859, "500 K": 0.895, "600 K": 0.917}, "notes_on_the_results": {"cautions": ["In cell 2, some interpolated modes away from Γ are imaginary, and are left out."]}}, "minimum_thermal_conductivity": {"method": "Cahill and Pohl's formula, for comparison, with the speeds of sound from Voigt's averages of VASP's r²SCAN+rVV10 elastic constants. For those a learned potential proposed how the ions follow a strain.", "known_error": "For about 75 oxides and nitrides, the value at 300 K was a median 1.0 times the measured one, and 0.7 to 1.6 for eight in ten. Such cells' Young's moduli average about a fifth under the measured ones, so the speeds are probably a tenth low.", "longitudinal_and_transverse_speeds_km_per_s": [5.04, 2.59], "at_300_k_w_per_m_k": 0.9, "at_high_temperature_w_per_m_k": 1.0}, "thermodynamics": {"method": "Our harmonic sums over the same r²SCAN+rVV10 modes of our DFT code, at constant volume.", "known_error": "They weren't checked against measurements. They leave out anharmonicity, expansion, the glass transition and the configurational entropy.", "heat_capacity_j_per_g_k": {"100 K": 0.159, "150 K": 0.237, "200 K": 0.297, "250 K": 0.342, "300 K": 0.374, "400 K": 0.416, "500 K": 0.44, "600 K": 0.455}, "vibrational_entropy_at_300_k_j_per_k_and_mole_of_atoms": 20.4, "zero_point_energy_mev_per_atom": 67.4}, "vibrations": {"method": "Our sums over the same harmonic r²SCAN+rVV10 modes and Allen–Feldman diffusivities of our DFT code, with the cells pooled. A participation ratio is 1 where all atoms share a mode's energy equally.", "known_error": "They weren't checked against measurements. In four cells of various glasses, VASP's wavenumbers agreed within about 5 cm⁻¹ (root mean square). So small a cell describes the lowest band poorly, and overstates a localised mode's participation ratio.", "columns": ["per cent of the modes", "their mean diffusivity in mm²/s", "per cent of the conductivity at 300 K", "their mean participation ratio at Γ", "per cent of the infrared intensity at Γ, by the Born charges of every cell"], "by_wavenumber_per_cm": {"0 to 50": [2.0, 0.798, 6.1, 0.16, 0.3], "50 to 100": [7.9, 0.499, 15.0, 0.22, 1.2], "100 to 150": [9.9, 0.407, 15.1, 0.27, 2.6], "150 to 200": [9.2, 0.357, 11.9, 0.34, 4.8], "200 to 250": [8.2, 0.293, 8.5, 0.39, 7.9], "250 to 300": [8.0, 0.283, 7.6, 0.38, 9.8], "300 to 350": [7.6, 0.301, 7.3, 0.38, 12.9], "350 to 400": [7.4, 0.314, 6.9, 0.36, 11.8], "400 to 450": [6.9, 0.304, 5.8, 0.34, 9.7], "450 to 500": [6.7, 0.291, 5.0, 0.33, 8.6], "500 to 550": [5.4, 0.291, 3.7, 0.31, 6.1], "550 to 600": [4.3, 0.276, 2.5, 0.28, 4.7], "600 to 650": [3.7, 0.237, 1.7, 0.24, 3.6], "650 to 700": [3.4, 0.197, 1.2, 0.19, 4.1], "700 to 750": [3.5, 0.174, 0.9, 0.15, 4.3], "750 to 800": [2.7, 0.163, 0.6, 0.13, 3.1], "800 to 850": [1.8, 0.119, 0.3, 0.09, 2.2], "850 to 900": [1.2, 0.093, 0.1, 0.05, 1.8], "900 to 950": [0.3, 0.019, 0.0, 0.02, 0.5]}}, "dielectric_response": {"method": "Perturbation theory in r²SCAN+rVV10 by our DFT code, on a shifted 2×2×2 mesh, with the ions' part from the harmonic modes at Γ. One soft mode can dominate that part in a cell, so these are medians over every cell.", "known_error": "These weren't themselves checked against measurements. In 356 oxide cells both constants were a median 2% above those of a method in VASP, whose static constant erred by about 25% against measured oxides. That one was 1.6 to 1.8 times too high for five of nine films with much La or Zr, and only 0.4 to 0.6 of the four highest measured constants, those of Nb₂O₅, SrTa₂O₆, LaLuO₃ and a bismuth borate.", "electronic_dielectric_constant": 3.83, "static_dielectric_constant": 19.4, "mean_born_charges_e": {"Al": 2.74, "Hf": 4.73, "La": 4.13, "O": -2.34, "Y": 3.75}}, "run_times": ["r²SCAN+rVV10 relaxation, perturbation theory with a field and Allen–Feldman sums in our DFT code, 6 runs (98 to 103 atoms): 663 to 772 s each on 16 vCPUs (AMD EPYC)."]}